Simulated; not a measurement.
{"formula": "V4O5F7", "space_group": "P1", "property": "electric field gradients and quadrupole couplings", "method": {"name": "r²SCAN+U (U = 1 eV on V)", "program": "dft", "known_error": "In our tests on 74 crystals, none a known magnet or with a U, 83 quadrupole couplings lay typically 10% from the measured ones, but small ones can be far off, and in four salts with nearly degenerate d orbitals Fe's Mössbauer splittings were mostly 1.6 to 3 times too large."}, "notes": ["The gradients are for atoms at rest. Vzz is the tensor's principal value of largest size. A coupling is the size of eQVzz/h, for the isotope's tabulated quadrupole moment Q (Stone, IAEA, INDC(NDS)-0833, 2021). A site's number counts its element's sites in the structure's order.", "The gradients are those of the magnetic state, whose order, uneven filling of the orbitals or slight distortion can give a site a gradient or an asymmetry that the structure's symmetry forbids. Where it makes a site's atoms differ, the largest is given. An NQR line leaves out the hyperfine field of that order, which would split it.", "The remaining notes are on the crystal's structure and ground state.", "In our tests on five chlorides and bromides, the gap in r²SCAN with a U was up to 1.5 eV too narrow. We have tested no fluoride, whose gap may be several eV too narrow.", "r²SCAN+U can choose the wrong magnetic order, or give one to a crystal that really has none.", "A U can give moments to a compound with one d electron that really has none, as it does the metal SrVO₃, and VO₂, whose ions really pair."], "caution": "Some of these results are doubtful; see the notes after them.", "structure": {"cell": {"a": 5.267, "b": 5.145, "c": 8.829, "alpha": 90.4, "beta": 106.15, "gamma": 118.83}, "sites": [["V", "1a", 0, 0, 0], ["V", "1a", -0.0049, 0.5227, 0.4943], ["V", "1a", 0.4494, 0.2273, 0.7437], ["V", "1a", 0.5204, 0.7646, 0.253], ["O", "1a", 0.2219, 0.9328, 0.6012], ["O", "1a", 0.2101, 0.5543, 0.3889], ["O", "1a", 0.2316, 0.0633, 0.8962], ["O", "1a", 0.7075, 0.9487, 0.1346], ["O", "1a", 0.7146, 0.6033, 0.3438], ["F", "1a", 0.2036, 0.4268, 0.0982], ["F", "1a", 0.2236, 0.9232, 0.1875], ["F", "1a", 0.2219, 0.4344, 0.684], ["F", "1a", 0.726, 0.4729, 0.6374], ["F", "1a", 0.7094, 0.0848, 0.4292], ["F", "1a", 0.7237, 0.0822, 0.8402], ["F", "1a", 0.7271, 0.5806, 0.9287]], "relaxed_in": "r²SCAN+U (U = 1 eV on V)", "starting_structure": "a calculated one from the Alexandria database"}, "values": {"sites": {"V1": {"Vzz_1e21_V_per_m2": 2.14, "asymmetry": 0.99, "isotope": "51V", "quadrupole_coupling_size_MHz": 2.69, "highest_NQR_line_MHz": 0.515}, "V2": {"Vzz_1e21_V_per_m2": -1.27, "asymmetry": 0.7, "Vzz_axis": "at 78° to its shortest bond (to O)", "isotope": "51V", "quadrupole_coupling_size_MHz": 1.6, "highest_NQR_line_MHz": 0.325}, "V3": {"Vzz_1e21_V_per_m2": 2.89, "asymmetry": 0.97, "isotope": "51V", "quadrupole_coupling_size_MHz": 3.64, "highest_NQR_line_MHz": 0.7}, "V4": {"Vzz_1e21_V_per_m2": 6.48, "asymmetry": 0.96, "Vzz_axis": "at 87° to its shortest bond (to O)", "isotope": "51V", "quadrupole_coupling_size_MHz": 8.15, "highest_NQR_line_MHz": 1.57}, "O1": {"Vzz_1e21_V_per_m2": 1.31, "asymmetry": 0.73, "isotope": "17O", "quadrupole_coupling_size_MHz": 0.808, "highest_NQR_line_MHz": 0.223}, "O2": {"Vzz_1e21_V_per_m2": -1.1, "asymmetry": 0.92, "isotope": "17O", "quadrupole_coupling_size_MHz": 0.68, "highest_NQR_line_MHz": 0.182}, "O3": {"Vzz_1e21_V_per_m2": 1.03, "asymmetry": 0.57, "isotope": "17O", "quadrupole_coupling_size_MHz": 0.635, "highest_NQR_line_MHz": 0.18}, "O4": {"Vzz_1e21_V_per_m2": -3.55, "asymmetry": 0.55, "isotope": "17O", "quadrupole_coupling_size_MHz": 2.2, "highest_NQR_line_MHz": 0.627}, "O5": {"Vzz_1e21_V_per_m2": -4.99, "asymmetry": 0.15, "isotope": "17O", "quadrupole_coupling_size_MHz": 3.09, "highest_NQR_line_MHz": 0.923}, "F1": {"Vzz_1e21_V_per_m2": 12.9, "asymmetry": 0.1}, "F2": {"Vzz_1e21_V_per_m2": 11.0, "asymmetry": 0.26}, "F3": {"Vzz_1e21_V_per_m2": 11.6, "asymmetry": 0.27}, "F4": {"Vzz_1e21_V_per_m2": 10.5, "asymmetry": 0.19}, "F5": {"Vzz_1e21_V_per_m2": 12.1, "asymmetry": 0.26}, "F6": {"Vzz_1e21_V_per_m2": 13.0, "asymmetry": 0.09}, "F7": {"Vzz_1e21_V_per_m2": 11.1, "asymmetry": 0.15}}}, "ground_state": {"method": "r²SCAN+U", "program": "dft", "energy_above_hull_meV_per_atom": 10, "magnetic_order": "antiferromagnetic"}, "notes_on_the_results": {"notes": ["By Löwdin's projections, V1's d orbitals hold 3.07 electrons, and dxy + dx²−y² − (dxz + dyz)/2 − dz² is +0.31, with z along the axis of Vzz; V3's d orbitals hold 3.08 electrons, and dxy + dx²−y² − (dxz + dyz)/2 − dz² is +0.35, with z along the axis of Vzz; V4's d orbitals hold 3.11 electrons, and dxy + dx²−y² − (dxz + dyz)/2 − dz² is +0.23, with z along the axis of Vzz. These counts move charge from anions to cations, so they compare only between sites with like neighbours, and to about 0.03 electron. A positive imbalance makes Vzz more positive, but uneven p orbitals, which aren't counted, often outweigh it.", "Where the asymmetry is near 1, Vzz's sign and axis say little.", "The remaining notes are on the crystal's structure and ground state.", "The electrons with a U may settle in several states, and this is the lowest that a search found in this cell."]}, "run_times": {"this_property": ["r²SCAN+U single point with electric field gradients (32 atoms, 128 k-points, spin-polarised): 1.8 min on 16 vCPUs (AMD EPYC).", "r²SCAN+U single point (32 atoms, 128 k-points, spin-polarised): 6.5 min on 16 vCPUs (Intel Xeon).", "Together these used 2.2 vCPU-hours."]}}